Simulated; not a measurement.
{"formula": "Bi2GeO5", "space_group": "Cmc2_1", "property": "vacancy", "of": {"defect": "Bi vacancy", "charge": 0}, "method": {"name": "r²SCAN supercell, relaxed in a fixed cell", "program": "dft", "known_error": "In 25 pure metals the vacancy's energy was 0.3 eV from the measured one on average and up to 1.1 eV off, and five vacancies other than O's in compounds with a gap were 0.2 to 1.1 eV too low; no alloy or metallic compound was checked, and of magnetic compounds only two oxides, whose O vacancies were 0.3 and 0.9 eV too high."}, "notes": ["It is in a supercell of 96 atoms that repeats every 10.8 Å.", "In the compound the chemical potential of Bi is at most its element's, and wherever it is lower, the vacancy costs less by as much.", "Only the neutral defect was calculated, though in a crystal with a gap a charged one may cost less.", "The values leave out spin–orbit coupling.", "The remaining notes are on the crystal's structure and ground state.", "With spin–orbit coupling a gap in r²SCAN is usually too narrow, so it needn't be nearer the real one than the gap without."], "caution": "Some of these results are doubtful; see the notes after them.", "structure": {"cell": {"a": 15.722, "b": 5.519, "c": 5.401}, "sites": [["Bi", "8b", 0.1684, 0.2193, 0], ["Ge", "4a", 0, 0.3138, 0.4578], ["O", "4a", 0, 0.4163, 0.7719], ["O", "8b", 0.0959, 0.1682, 0.4065], ["O", "8b", 0.2481, 0.0146, 0.7236]], "relaxed_in": "r²SCAN", "starting_structure": "a calculated one from the Materials Project"}, "values": {"formation_energy_with_its_atom_put_in_its_element_eV": 6.21, "the_same_with_no_atom_moved_eV": 8.91, "element_as": "rhombohedral Bi (space group R-3m)", "change_of_net_moment_muB": 1.0}, "ground_state": {"method": "r²SCAN", "program": "dft", "energy_above_hull_meV_per_atom": 9, "magnetic_order": "none"}, "notes_on_the_results": {"notes": ["Relaxing moves the nearest atoms: 6 O by between 0.41 Å inwards and 0.30 Å outwards. That counts only the distance from the site, and the whole move is up to 1.31 Å. The distances that shorten by 0.4 Å or more, to under 3.6 Å, are 1 O–O from 2.71 to 1.31 Å, 1 Bi–O from 4.26 to 3.19 Å, 1 Bi–O from 4.43 to 3.37 Å, 1 O–O from 3.75 to 3.09 Å, 1 O–O from 3.63 to 3.23 Å and 1 O–O from 3.98 to 3.36 Å.", "The crystal's gap in r²SCAN is 3.01 eV, and the vacancy leaves 1.0 electrons in it, about 0.4 eV above the valence band, and 1.0 empty states in it, about 1.5 eV above the valence band.", "Many real oxides, nitrides and halides trap a hole on one or two anions beside a cation's vacancy, and a functional without exact exchange tends to spread it. So such a vacancy's empty levels may lie much deeper in the gap, and nothing here shows that it is a shallow acceptor.", "A learned potential (PET-OMat) gave DFT its first guess. It also pushed the atoms around this vacancy to look for other minima, and the lowest that it reached in that way led DFT to the form that counts. Such a search can miss a still lower one. Four further starting structures for DFT had a new bond between two of the vacancy's anions. Those gave no clearly lower form. Also relaxed: the same site from a starting structure with bonded anions, 0.34 eV higher (its largest move is O's 1.37 Å, its shortest new contact is O–O at 1.32 Å and its highest filled level lies about 0.7 eV above the valence band); the same site from a starting structure with bonded anions, 0.83 eV higher (its largest move is O's 1.21 Å and its shortest new contact is O–O at 1.32 Å); the same site from its first guess, 0.98 eV higher (its largest move is O's 0.90 Å and its shortest new contact is Bi–O at 2.07 Å).", "The remaining notes are on the crystal's structure and ground state.", "Learned potentials relaxed some other structures of this formula and put them higher, and DFT didn't calculate them, so one may still be lower.", "Without spin–orbit coupling, a wide gap in r²SCAN of an oxide of Bi is typically within about 10% of the measured edge of absorption."]}, "run_times": {"this_property": ["The learned potential PET-OMat, relaxations of a supercell with a vacancy (95 atoms, 1 defect position): 2.6 min on 16 vCPUs (Intel Xeon).", "r²SCAN relaxation in a fixed cell, 15 runs (4 k-points): from 33 s (96 atoms, 7 steps) to 2.3 min (95 atoms, spin-polarised, 9 steps) on 16 vCPUs, summing to 23 min.", "r²SCAN single point, 16 runs (95 atoms, spin-polarised): from 35 s (4 k-points) to 1.8 min (16 k-points) on 16 vCPUs (AMD EPYC), summing to 13 min.", "r²SCAN single point, 2 runs (16 atoms): 9 s (24 k-points) and 15 s (96 k-points) on 4 vCPUs (AMD EPYC).", "Together these used 10 vCPU-hours.", "Its runs, timed or not, include those on the perfect crystal, but not any shared ones behind its element's energy."]}}